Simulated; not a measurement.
{"formula": "CuZn2AlS4", "space_group": "I-42m", "property": "band gap under pressure", "method": {"name": "r²SCAN, from cells of slightly less and more volume with the shape and atoms relaxed, at 0 K", "program": "dft", "known_error": "In our tests of r²SCAN on nine mostly stiff crystals without moments, the gap's dE/d ln V was on average 1.0 eV from the measured one and its dE/dP 7 meV per GPa, though a soft crystal's error per GPa can be many times that."}, "notes": ["The remaining notes are on the crystal's structure and ground state.", "r²SCAN puts Cu's and Ag's filled d levels too high, so such a compound's gap is typically 0.6 to 1.1 eV too narrow, and can close."], "structure": {"cell": {"a": 5.342, "c": 10.63}, "sites": [["Cu", "2a", 0, 0, 0], ["Zn", "4d", 0, 0.5, 0.25], ["Al", "2b", 0, 0, 0.5], ["S", "8i", 0.2463, 0.2463, 0.3786]], "relaxed_in": "r²SCAN", "starting_structure": "a calculated one, made by putting other elements into a structure from the Materials Project or the Crystallography Open Database and relaxing it with the learned potential PET-OMat"}, "values": {"gap_slope_with_pressure_meV_per_GPa": 74.5, "gap_slope_with_log_volume_eV": -6.19, "least_direct_gap_slope_with_log_volume_eV": -6.19, "hydrostatic_bulk_modulus_GPa": 83.1}, "ground_state": {"method": "r²SCAN", "program": "dft", "energy_above_hull_meV_per_atom": 1, "band_gap_eV": 2.2, "magnetic_order": "none"}, "notes_on_the_results": {"notes": ["With 2% less and more volume (steps of 0.02 in ln V), and the shape and atoms relaxed, the pressure changes by +1.74 and −1.59 GPa, which is a bulk modulus of 83.1 GPa. Each 1% of volume changes a by 0.35% and c by 0.30%.", "The r²SCAN gap changes by +124 meV when squeezed and by −123 meV when stretched, so dE/d ln V is −6.19 eV and dE/dP is 74.5 meV per GPa.", "The gap stays direct, so the least direct gap has nearly the same slope."]}, "run_times": {"this_property": ["r²SCAN relaxation in a fixed cell, 5 runs (8 atoms, 245 k-points): from 8 s (1 step) to 47 s (3 steps) on 4 vCPUs (AMD EPYC), summing to 93 s.", "r²SCAN single point with band energies, 3 runs (8 atoms, 75 k-points, bands at 40 k-points): 5 to 8 s each on 4 vCPUs (AMD EPYC), summing to 21 s.", "Together these used 7.6 vCPU-minutes."]}}